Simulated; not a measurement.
{"formula": "YSF", "space_group": "P4/nmm", "property": "point defect", "of": {"defect": "Mn on Y's site"}, "method": {"name": "DD-RSH-CAM supercell at one k-point, with the atoms held where r²SCAN left them after a search in PBEsol, and corrected for its size", "program": "VASP 6.6.1, with our DFT code for the band gap and the permittivities, and pydefect 0.10.1 for the correction", "known_error": "Only four levels of V to Ni in semiconductors were checked, which were 0.5 eV from measured ones on average and up to 1.2."}, "notes": ["Charges from +5 to −2 were calculated, in a supercell of 48 atoms whose images lie 10.2 Å apart. There, at one mean-value k-point, away from Γ, VASP relaxed 46 defect structures with PBEsol, and then, with r²SCAN, the best at each charge that the defect held. A relaxation stops, often at its first step in the second functional, once it is predicted to gain under 4 meV more in the first or 8 meV in the second, and that gain is counted. One that runs out of steps may have up to 50 meV left. The size correction (after Kumagai and Oba) uses a static permittivity of 14.4 to 16.1 by axis.", "Only the nearest neighbours are listed, so longer bonds may be left out.", "In our tests on seven alkali halides, DD-RSH-CAM's gap was within 0.45 eV of the measured one in five, and 0.8 and 1.3 eV too wide in the two fluorides. So this gap may be too wide, and levels may lie nearer one edge or both than is given.", "The remaining notes are on the crystal's structure and ground state.", "The gap in r²SCAN is typically 20 to 30% too narrow, by our tests."], "caution": "Some of these results are doubtful; see the notes after them.", "values": {"host_band_gap_eV": 2.77}, "structure": {"origin_choice": 2, "cell": {"a": 3.777, "c": 6.822}, "sites": [["Y", "2c", 0.25, 0.25, 0.227], ["S", "2c", 0.25, 0.25, 0.6457], ["F", "2a", 0.75, 0.25, 0]], "relaxed_in": "r²SCAN", "starting_structure": "a calculated one from the Materials Project"}, "ground_state": {"method": "r²SCAN", "program": "our DFT code", "energy_above_hull_meV_per_atom": 0, "magnetic_order": "none"}, "notes_on_the_results": {"notes": ["VASP then ran DD-RSH-CAM on ten of the defect's structures and on the perfect cell, with the atoms held. Those are the states that were stable in r²SCAN or might become so, with any other spin that lay lowest in PBEsol but that neither of the two could hold, and the hybrid hasn't tested any other charge. The valence-band top is the perfect cell's highest level, moved by r²SCAN's step from its k-point to the true top, and the gap of 2.8 eV is DD-RSH-CAM's by our DFT code. DD-RSH-CAM's share of exact exchange falls from 100% at short range to 19% at long range, which is the inverse of the crystal's electronic permittivity, and is half way between at 0.3 Å.", "As the Fermi level rises through the gap, the defect's charge seems to go from +5 to −1. (+5/−1) isn't settled: at a charge of +4, a further electron may well be held like the one before it, but this method can't show by how much. Whatever that state's energy, the charges +5 and +3 cross 0.99 eV above the valence-band top and 1.78 eV below the conduction-band bottom. The charge of −1 may not be stable at all, since the state at a charge of +2 may lie lower.", "Counting from the valence-band top, the study from r²SCAN's energies, in HSE06's gap of 2.3 eV, has (+5/+1) unsettled at 0.26 eV; (+1/0) at 0.49 eV; (0/−1) at 0.88 eV. That puts (+1/0) 1.79 eV and (0/−1) 1.40 eV below HSE06's conduction-band bottom. Not all of that study's levels are settled.", "At a charge of +5, with three unpaired electrons and 80% of the atoms' spin on one Mn, it has 5 S at 2.22 to 2.55 Å, where Y had 4 F at 2.44 Å and 5 S at 2.81 to 2.86 Å (of which 4 F are now 3.08 to 3.73 Å away), and lies 0.9 Å off the site, and two S have formed a bond of 2.11 Å. At a charge of −1, with five unpaired electrons and 98% of the atoms' spin on one Mn, it has 5 S at 2.47 to 2.66 Å and 4 F at 2.93 Å, where Y had 4 F at 2.44 Å and 5 S at 2.81 to 2.86 Å, and lies 0.5 Å off the site.", "In DD-RSH-CAM some of the charge is in a band at a charge of −2, so that state is left out.", "At a charge of +5, DD-RSH-CAM leaves a force of 1.5 eV/Å, net of any in the perfect cell, on an atom, so that state might gain up to some tenths of an eV by relaxing.", "Where Mn has a partly filled d or f shell, its levels are less sure, since its structures and spins come from semilocal functionals, and a hybrid too can misplace such a shell. At a charge of +5 the correction for the cell's size is 1.0 eV. It takes the charge as a point, and hasn't been tested here at so high a charge, so what rests on that state is less sure than usual.", "These further numbers aren't settled. Another state at a charge of +2 isn't counted, since some of the charge is in a band. Another state at a charge of +4 isn't counted, since a carrier is held only weakly or loosely, and a distortion that wasn't calculated might trap it. If they are counted, then by DD-RSH-CAM's own states, at +5, +4, +3, +2, +1, 0, −1 and −2, (+5/−1) lies 0.61 eV above the valence-band top, the metastable (+3/+2) lies 1.16 eV above the valence-band top, (+5/+4) lies 0.07 eV inside the conduction band and the uncounted state at a charge of +4 misses being stable by 2.23 eV. The energy of so spread a hole depends on the cell. At its one k-point, the perfect crystal's highest filled level lies 0.13 eV below the valence-band top, and the hole gains up to 0.37 eV by exchange with itself.", "The remaining notes are on the crystal's structure and ground state.", "Only estimates put some other structures of this formula higher, so one may still be lower. They rest partly on a stored DFT result in our DFT code's r²SCAN, and partly on a structure that a learned potential relaxed, and DFT didn't."]}, "run_times": {"this_property": ["Our DFT code, r²SCAN DFPT permittivity and Born charges with their ground state (6 atoms, 150 k-points, further k-points of its own for the field's response): 16 s on 4 vCPUs (AMD EPYC).", "Our DFT code, RPA@r²SCAN dielectric matrix at one q-point with its ground state (6 atoms, 4 k-points, 873 empty bands, 150 eV screening cutoff): 11 s on 4 vCPUs (AMD EPYC).", "Our DFT code, DD-RSH-CAM single point (6 atoms, 108 k-points): 12 s on 16 vCPUs (AMD EPYC).", "Our DFT code, r²SCAN single point (6 atoms, 100 k-points): 4 s on 4 vCPUs (AMD EPYC).", "Our DFT code, HSE06 single point (6 atoms, 108 k-points): 10 s on 16 vCPUs (AMD EPYC).", "Our DFT code, r²SCAN single point with band energies (6 atoms, 216 k-points, bands at 4 k-points): 6 s on 4 vCPUs (AMD EPYC).", "Our DFT code, r²SCAN DFPT Γ-point phonons, permittivity and Born charges with their ground state (6 atoms, 150 k-points, further k-points of its own for the field's response): 30 s on 4 vCPUs (AMD EPYC).", "pydefect, finite-size charge corrections, 58 runs: 2 to 3 s each on 4 vCPUs, summing to 2.1 min.", "Its runs, timed or not, include those on the perfect crystal, and the semilocal search for the defect's structures."]}}